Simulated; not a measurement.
{"formula": "CuSbS2", "space_group": "Pnma", "property": "a first look at the phonon spectrum and its stability", "method": {"name": "harmonic phonons in a learned potential, starting from the crystal as relaxed in r²SCAN+rVV10", "program": "the learned potential PET-OMat", "settings": {"potential": "PET-OMat"}, "run_in": "PET-OMat", "by_quantity": ["standard entropy: PET-OMat, harmonic, on a structure that the potential relaxed and DFT didn't, at 298 K", "heat capacity: PET-OMat, harmonic, at constant volume, on a structure that the potential relaxed and DFT didn't, at 298 K", "highest phonon at Γ without LO–TO splitting: PET-OMat, harmonic, on a structure that the potential relaxed and DFT didn't"], "in_general": "The potential, and not DFT, relaxes the crystal. Force constants come from moving each atom in a supercell. A potential has no electric fields or spins, so the LO–TO splitting is missing. In PET-MAD, 14 of 217 non-magnetic crystals known at room temperature have imaginary modes, and nine in ten of the stable ones' entropies lie within 8% of measured ones (CRC Handbook; Robie and Hemingway, 1995). The potential gives the forces, and no DFT is run. Our own scripts relax the crystal, and find the force constants and frequencies at the calculated wavevectors. phonopy interpolates, and the scripts sum over its modes.", "caveats": ["The potential has no electric fields, so a polar insulator's LO–TO splitting is missing, and the top of its spectrum may be too low. PET-OMat learned no dispersion forces, so the low modes that move whole layers, chains or molecules are unsure."]}, "notes": ["Dispersion: every mode's frequency in cm⁻¹ along three lines from Γ, in the reciprocal axes of the conventional cell, up to the wave that doubles the primitive cell. A point with * is interpolated."], "caution": "Some of these results are doubtful; see the notes after them.", "structure": {"cell": {"a": 6.045, "b": 3.772, "c": 14.409}, "sites": [["Cu", "4c", 0.2458, 0.25, 0.1736], ["Sb", "4c", 0.2738, 0.25, 0.9364], ["S", "4c", 0.1216, 0.25, 0.3224], ["S", "4c", 0.378, 0.25, 0.5986]], "relaxed_in": "r²SCAN+rVV10", "starting_structure": "a measured one from the Crystallography Open Database"}, "values": {"has_no_imaginary_phonon_by_a_learned_potential": true, "lowest_optical_phonon_at_Γ_(negative_if_imaginary)_by_a_learned_potential_in_cm⁻¹": 34, "highest_phonon_at_Γ_without_the_LO_shift_by_a_learned_potential_in_cm⁻¹": 327, "lowest_phonon_among_the_waves_that_double_the_cell_(negative_if_imaginary)_by_a_learned_potential_in_cm⁻¹": 24, "most_imaginary_phonon_(negative_or_0_if_there_is_none)_by_a_learned_potential_in_cm⁻¹": 0, "top_of_the_phonon_spectrum_by_a_learned_potential_in_cm⁻¹": 327, "mean_phonon_frequency_by_a_learned_potential_in_cm⁻¹": 168, "ratio_of_the_lowest_phonon_gap's_upper_edge_to_its_lower_(1_if_there_is_no_gap)_by_a_learned_potential": 1.06, "zero-point_energy_by_a_learned_potential_in_meV_per_atom": 31.3, "vibrational_entropy_at_298_K_by_a_learned_potential_in_J/(K·mol_of_atoms)": 35.5, "harmonic_heat_capacity_at_298_K_by_a_learned_potential_in_J/(K·mol_of_atoms)": 23.3}, "notes_on_the_results": {"notes": ["Harmonic phonons in the learned potential PET-OMat, which learned PBE, from moving each atom in a supercell at least 14 Å across. The potential itself relaxed the crystal, to 21.22 Å³ per atom, and every value here is for that structure, which DFT didn't relax. The potential has no electric fields, so a polar insulator's LO–TO splitting is missing, and the top of its spectrum may be too low. PET-OMat learned no dispersion forces, so the low modes that move whole layers, chains or molecules are unsure.", "Stability: no mode is imaginary at the wavevectors that were calculated. Between them the interpolation dips to 8i cm⁻¹ in a few modes, which is probably its own error. A weak instability to a uniform strain can be missed.", "At Γ the optical modes are at 34, 41, 43, 47, 52, 56, 60, 62, 63, 70, 74, 81, 81, 94, 102, 117, 123, 123, 133, 142, 144, 162, 167, 168, 179, 196 (×2), 200, 215, 232, 241, 242, 244, 245, 246, 267, 269, 294, 296, 303, 303, 306, 311, 317 and 327 cm⁻¹. No mode elsewhere is higher.", "On the zone's boundary, where a wave doubles the cell, the lowest mode at each point is 24 cm⁻¹ at q = (0, 0, 1/2), 43 cm⁻¹ at q = (1/2, 0, 0), 44 cm⁻¹ at q = (1/2, 0, 1/2), 53 cm⁻¹ at q = (0, 1/2, 0), 56 cm⁻¹ at q = (0, 1/2, 1/2), 58 cm⁻¹ at q = (1/2, 1/2, 0) and 59 cm⁻¹ at q = (1/2, 1/2, 1/2). The softest has 63% of its kinetic energy on Sb, 20% on S and 17% on Cu, and moves the atoms mostly along b. Sb moves furthest. Here q is in the reciprocal axes of the conventional cell.", "Branches, with each element's share of their kinetic energy: 28 from 0 to 182 cm⁻¹ (39% Sb, 39% Cu, 23% S); 20 from 193 to 327 cm⁻¹ (88% S). The gap between them is 11 cm⁻¹ wide, and the frequency of its upper edge is 1.06 times that of its lower edge.", "The mean frequency is 168 cm⁻¹. By element it is 112 for Cu, 103 for Sb and 228 for S. At 298 K the root-mean-square displacement along one axis, averaged over all directions, is 0.136 Å for Cu, 0.118 Å for Sb and 0.112 Å for S. No displacement here counts as a value, and each may be far off, since they rest on the longest waves, which the interpolation makes too soft.", "The zero-point energy is 31.3 meV per atom, and the vibrational free energy, with it, is −27 meV per atom at 298 K, −168 at 600 K and −413 at 1000 K. At 298 K the entropy is 35.5 and the heat capacity at constant volume 23.3 J/(K·mol of atoms), which is 93% of 3R. These leave out anharmonicity, thermal expansion and any part of the electrons or spins.", "Along (ζ, 0, 0), ζ = 0: 0 (×3), 34, 41, 43, 47, 52, 56, 60, 62, 63, 70, 74, 81, 81, 94, 102, 117, 123, 123, 133, 142, 144, 162, 167, 168, 179, 196 (×2), 200, 215, 232, 241, 242, 244, 245, 246, 267, 269, 294, 296, 303, 303, 306, 311, 317, 327; ζ = 1/4*: 14, 31, 32, 44, 49, 54, 58, 60, 61, 63, 64, 65, 67, 71, 76, 77, 85, 112, 113, 126, 128, 136, 141, 144, 164, 166, 173, 176, 193, 197, 204, 212, 231, 236, 248, 249, 249, 249, 262, 265, 297, 298, 299, 305, 306, 316, 317, 325; ζ = 1/2: 43 (×2), 48 (×2), 51 (×2), 60 (×2), 63 (×2), 69 (×2), 70 (×2), 74 (×2), 100 (×2), 127 (×2), 130 (×2), 143 (×2), 166 (×2), 174 (×2), 195 (×2), 207 (×2), 233 (×2), 251 (×2), 256 (×2), 257 (×2), 295 (×2), 304 (×2), 311 (×2), 323 (×2).", "Along (0, ζ, 0), ζ = 0: as above; ζ = 1/4*: 40, 42, 50, 53, 56, 59, 69, 72, 76, 77, 78, 80, 83, 84, 84, 89, 104, 106, 123, 123, 125, 130, 132, 133, 150, 159, 162, 173, 213, 224, 227, 242, 243, 243, 249, 255, 261, 261, 270, 271, 282, 282, 301, 302, 306, 306, 310, 311; ζ = 1/2: 53 (×2), 59 (×2), 64 (×2), 69 (×2), 76 (×2), 84 (×2), 89 (×2), 99 (×2), 114 (×2), 119 (×2), 134 (×2), 141 (×2), 167 (×2), 169 (×2), 223 (×2), 237 (×2), 242 (×2), 254 (×2), 270 (×2), 275 (×2), 280 (×2), 299 (×2), 306 (×2), 308 (×2).", "Along (0, 0, ζ), ζ = 0: as above; ζ = 1/4*: 13, 14, 21, 31, 36, 42, 46, 52, 58, 60, 62, 64, 69, 75, 76, 82, 94, 98, 121, 123, 124, 131, 143, 145, 162, 166, 173, 181, 195, 199, 199, 212, 234, 240, 243, 245, 245, 246, 268, 269, 295, 296, 303, 303, 306, 309, 318, 326; ζ = 1/2: 24 (×2), 26 (×2), 40 (×2), 45 (×2), 61 (×2), 67 (×2), 68 (×2), 79 (×2), 95 (×2), 123 (×2), 128 (×2), 144 (×2), 164 (×2), 180 (×2), 197 (×2), 205 (×2), 238 (×2), 244 (×2), 245 (×2), 269 (×2), 296 (×2), 303 (×2), 307 (×2), 322 (×2)."], "on_the_method": {"caveats": ["Stability: no mode is imaginary at the wavevectors that were calculated. Between them the interpolation dips to 8i cm⁻¹ in a few modes, which is probably its own error."]}}, "run_times": {"this_calculation": ["The learned potential PET-OMat, relaxation, and finite-displacement phonons in a supercell (256 atoms, 96 displacements): 69 s on 4 vCPUs (AMD EPYC).", "phonopy, phonon spectrum and thermal properties from given force constants (16 atoms): 2 s on 4 vCPUs (AMD EPYC).", "phonopy, phonon dispersion from given force constants (16 atoms): 1 s on 4 vCPUs (AMD EPYC).", "Together these used 4.8 vCPU-minutes."]}}